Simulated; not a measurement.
{"formula": "ScS", "space_group": "P6_3/mmc", "property": "electric field gradients and quadrupole couplings", "method": {"name": "r²SCAN", "program": "dft", "known_error": "In our tests on 74 crystals, 83 quadrupole couplings of various elements lay typically 10% from the measured ones, and within 25% four times in five, though small ones can be far off."}, "notes": ["The gradients are for atoms at rest. Vzz is the tensor's principal value of largest size. A coupling is the size of eQVzz/h, for the isotope's tabulated quadrupole moment Q (Stone, IAEA, INDC(NDS)-0833, 2021). A site's number counts its element's sites in the structure's order."], "caution": "Some of these results are doubtful; see the notes after them.", "values": {"sites": {"Sc": {"Vzz_1e21_V_per_m2": -0.89, "asymmetry": 0.0, "Vzz_axis": "along c", "isotope": "45Sc", "quadrupole_coupling_size_MHz": 4.75, "highest_NQR_line_MHz": 1.02}, "S1": {"Vzz_1e21_V_per_m2": 0.49, "asymmetry": 0.0, "isotope": "33S", "quadrupole_coupling_size_MHz": 0.828, "highest_NQR_line_MHz": 0.414}, "S2": {"Vzz_1e21_V_per_m2": 1.24, "asymmetry": 0.0, "isotope": "33S", "quadrupole_coupling_size_MHz": 2.09, "highest_NQR_line_MHz": 1.04}}}, "structure": {"cell": {"a": 3.641, "c": 12.365}, "sites": [["Sc", "4f", "1/3", "2/3", 0.6165], ["S", "2a", 0, 0, 0], ["S", "2c", "1/3", "2/3", 0.25]], "relaxed_in": "r²SCAN", "starting_structure": "a calculated one from the Open Quantum Materials Database"}, "ground_state": {"method": "r²SCAN", "program": "dft", "energy_above_hull_meV_per_atom": 0, "magnetic_order": "none"}, "notes_on_the_results": {"notes": ["At S1 and S2, a coarser mesh of k-points may change the gradient by up to a quarter, or by 0.04 × 10²¹ V/m² where it is small."]}, "run_times": {"this_property": ["r²SCAN single point with electric field gradients (8 atoms, 3,388 k-points): 7 s on 16 vCPUs (AMD EPYC).", "r²SCAN single point with electric field gradients (8 atoms, 1,800 k-points): 12 s on 4 vCPUs (AMD EPYC).", "Together these used 2.7 vCPU-minutes."]}}